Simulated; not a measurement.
{"formula": "CsVH2Cl8", "space_group": "C2/m", "property": "refractive index and optical absorption", "method": {"name": "r²SCAN+rVV10 by independent particles, moved to HSE06's gap, without excitons, local fields, phonons or spin–orbit coupling", "program": "dft", "known_error": "In our tests on 54 crystals with direct gaps over 1.2 eV, it missed the refractive index measured below the gap by 3% on average, while Abbe numbers were about a quarter too high, and absorption near the edge was often only half the measured."}, "notes": ["The onsets share the error of HSE06's gap. We have no test on such crystals, and in our tests on other compounds of early transition metals HSE06 was usually wider than the measured gap, mostly an edge of absorption, by 0.4 to 1.0 eV."], "caution": "The crystal's structure or ground state is in some doubt; see the notes after the results.", "structure": {"cell": {"a": 10.418, "b": 6.648, "c": 9.083, "beta": 105.57}, "sites": [["Cs", "2a", 0, 0, 0], ["V", "2c", 0, 0, 0.5], ["H", "4i", 0.2884, 0, 0.7642], ["Cl", "4i", 0.2224, 0, 0.521], ["Cl", "4i", 0.3266, 0, 0.9147], ["Cl", "8j", 0.0304, 0.2423, 0.6803]], "relaxed_in": "r²SCAN+rVV10", "starting_structure": "a calculated one from the Alexandria database"}, "values": {"refractive_index_at_long_wavelengths": 2.12, "electronic_permittivity": 4.5, "refractive_index_at_589_nm": 2.56, "refractive_index_at_589_nm_by_polarisation": {"along a": 2.41, "perpendicular to the ab plane": 2.54, "along b": 2.79}, "birefringence_at_long_wavelengths": 0.07, "birefringence_at_589_nm": 0.377, "abbe_number": null, "onset_of_direct_absorption_at_1_per_μm_eV": 1.83, "onset_above_band_gap_eV": 0.02, "onset_of_direct_absorption_at_10_per_μm_eV": 2.22, "direct_absorption_at_589_nm_per_μm": 8.0, "efficiency_of_an_ideal_solar_cell_0.5_μm_thick_by_direct_absorption_percent": 26.2}, "ground_state": {"method": "r²SCAN+rVV10", "program": "dft", "energy_above_hull_meV_per_atom": 33, "magnetic_order": "none"}, "notes_on_the_results": {"notes": ["Every transition is moved up by 0.80 eV, which makes the least direct gap 1.83 eV, as in HSE06. That is also its band gap, to within 0.02 eV.", "The transition across r²SCAN+rVV10's least direct gap, at Γ, is weak: its Kane energy 2|p|²/m is 0.44 eV, as a mean over polarisations. That is summed over the 2 transitions within about 0.03 eV of the lowest. No transition at that point up to 3.0 eV higher has a mean Kane energy of 1 eV.", "Some polarisation reaches 1 per μm at 1.83 eV, and at 2.12 eV all of them do, a spread of 0.29 eV. The first polarisation lies along a and the last nearly perpendicular to the ab plane, 87° apart.", "Up to 9 eV, the mean ε₂, smoothed by 0.1 eV, has 5 peaks, of which the lowest in energy and the most prominent are 5.3 at 2.4 eV, 5.8 at 2.8 eV, 2.8 at 4.8 eV and 3.6 at 6.7 eV.", "Light of 589 nm lies above the direct gap, so the index there is the real part of a complex one, which we haven't tested and which can change fast with the wavelength. The mean index doesn't rise from 656 nm to 486, where it is 2.75 and 2.21, so it has no Abbe number.", "Sunlight (AM1.5G) offers 19.5 mA/cm² above the band gap of 1.81 eV, of which a film 500 nm thick on a mirror, with no reflection at its front, absorbs 18.9. With only the radiative loss of a perfect absorber with that gap, a film's efficiency would be 26.2%.", "The remaining notes are on the crystal's structure and ground state.", "The crystal's relaxation began in space group P-1 with 12 atoms in the primitive cell, and ended within 0.03 Å of the higher symmetry of space group C2/m.", "At its size, the gap in r²SCAN+rVV10 is typically 20 to 40% too narrow, by our tests, and can be under half the real one."]}, "run_times": {"this_property": ["HSE06 single point with band energies (12 atoms, 60 k-points, bands at 9 k-points): 25 s on 32 vCPUs (Intel Xeon).", "r²SCAN+rVV10 single point with independent-particle optics (12 atoms, 120 k-points, 101 bands, k·p interpolation between the k-points): 31 s on 16 vCPUs (Intel Xeon).", "r²SCAN+rVV10 single point with independent-particle optics (12 atoms, 120 k-points, 1 k-point for the optics, 24 empty bands): 19 s on 16 vCPUs (Intel Xeon).", "Together these used 27 vCPU-minutes."]}}